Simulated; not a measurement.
{"material": "amorphous SiO₂/largely crystalline HfO₂ with an oxide layer of 50% Gd and 50% Ge", "family": "dipole layers between amorphous silica and largely crystalline hafnia", "design": {"dopant": "Ge", "codopant": "Gd", "share": 50}, "added_cations_1e14_per_cm2": {"Gd": 3.63, "Ge": 3.63}, "method": "Learned potentials made this structure. NEP89 quenched the two films, and PET-MAD relaxed them, and then, with every mass set to 25 u, melted the middle of the stack at 5000 K, held it at 3200 K for 4.5 ps, cooled it to 1400 K in 9 ps and then to 100 K, and relaxed it. r²SCAN in VASP at 420 eV (PAW, Γ point, dipole correction) then relaxed it for up to 12 steps, towards 0.12 eV/Å. Atoms tagged 0 stayed where the potentials put them, and those tagged 2 moved as one body. A threshold shift is the vacuum step of a blank, which is the same stack with a layer of HfO₂, less this stack's. The learned potential is poor for open 4f shells, so it melted Y in place of Gd, and only the DFT relaxation tells the two apart. There Gd is trivalent, with its 4f electrons held in the core, so their levels are left out of the gap. Our DFT code has no PAW file of Eu, Gd or Yb with 4f in the core, so VASP calculated these cells. The undoped ones are our DFT code's.", "check_against_measurements": "This method missed its check: for six elements, differences between mean shifts were 0.32 V off, where 0.25 was allowed and predicting no change gives 0.44. That supports a large change's direction, and not its size. The other quantities are unchecked. Measured with Gd alone, in other stacks: about −0.35 V from a cap of unknown dose, though +0.11 V without the gate's silicon overlayer (Caraveo-Frescas et al., Applied Physics Letters, 2012). No measured shift was compared for Ge.", "limits": "There is no silicon channel, gate metal or fixed charge, and the layer was put at the interface by hand. The potentials have no explicit long-range electrostatics. PET-MAD's energies favour large dipoles more than r²SCAN's do, so it probably exaggerates differences between layers. The slab's free faces can set its gap. The melt's height is fixed by an assumed volume for each oxide, which the added thickness mostly repeats.", "note": "This is one small glass. Its step scatters from glass to glass by 0.6 to 1.2 V, depending on the layer, so only the mean of many is a prediction. A state's shares are of its weight inside VASP's PAW spheres, and another division would give other shares.", "zero_of_the_shifts": "The blank only adds HfO₂ to HfO₂, which should shift nothing, yet its vacuum step lies 0.26 ± 0.05 V from that of the stack with no layer, for an unknown cause. So the zero of these shifts is unsure by about that much, and those from the blank were mostly more negative than the measured ones.", "threshold_shift_of_all_cells_V": {"mean": -0.28, "standard_error": 0.069, "cells": 125, "mean_from_the_stack_with_no_layer": -0.024}, "r2SCAN": {"vacuum_step_hafnia_less_silica_eV": 0.07, "slab_gap_eV": 2.971, "highest_filled_state_shares": {"O": 0.93, "Si": 0.0, "Hf": 0.07, "Ge": 0.0, "Gd": 0.0}, "lowest_empty_state_shares": {"O": 0.51, "Si": 0.07, "Hf": 0.04, "Ge": 0.37, "Gd": 0.02}, "threshold_shift_V": -1.408, "largest_force_left_eV_per_angstrom": 0.108, "dopants": {"Gd": {"effective_coordination_number": 5.08, "oxygen_bond_angstrom": 2.281, "share_of_its_oxygens_on_Si": 0.44, "share_of_its_oxygens_on_Hf": 0.69}, "Ge": {"effective_coordination_number": 3.9, "oxygen_bond_angstrom": 1.759, "share_of_its_oxygens_on_Si": 0.43, "share_of_its_oxygens_on_Hf": 0.36}}, "Si_O_Si_bridges": 40, "oxygens_on_one_Si": 16, "O_O_bonds": 0}, "structure_from_the_learned_potentials": {"cell_angstrom": [10.5, 10.5, 30.0], "elements": "O Si O O O O Si O O O Si O O O Si O O Si O Si O Si O O O Si O Si Si O Si Si O O O O Si O O O O O Si O O O O O Si Si Si Si O O O O O O O O Si O O Si Si Si O O Si O Si O Hf O O O Hf Hf Hf O O O Hf Hf O O O Hf Hf O O Hf O O O O Hf O O Hf Hf Hf O O O O O O Hf O Hf O O O O O Hf O Hf Hf O Hf O Hf O O O O O O Hf O Hf O O O O O Hf Hf O O O O O Ge O O Gd O Gd Gd O O O O Ge O O Ge O O Gd O Ge O", "tags": "1010111101100101101110101000101111011100001000010010101001000001011011002222222111221221121211111221122211222111212121212121212122112212121112111111111111111111111111", "positions_angstrom": [[10.322, 3.868, 14.284], [9.276, 6.598, 9.202], [1.394, 2.482, 11.318], [2.996, 5.014, 5.484], [4.228, 8.097, 15.761], [7.405, 1.824, 11.786], [8.019, 6.36, 12.148], [9.659, 1.27, 10.586], [1.563, 6.036, 7.216], [8.585, 6.28, 10.626], [0.415, 1.25, 11.615], [9.256, 2.443, 7.769], [2.486, 1.594, 9.209], [9.911, 8.885, 12.215], [8.118, 1.306, 7.658], [7.87, 9.91, 10.85], [5.01, 3.386, 12.093], [5.619, 5.34, 8.756], [0.087, 0.968, 13.135], [2.965, 0.446, 10.247], [6.766, 5.364, 12.428], [3.418, 9.474, 7.739], [7.382, 7.292, 15.627], [8.483, 7.932, 8.683], [4.134, 5.884, 12.535], [4.455, 5.193, 6.187], [5.246, 6.572, 5.825], [1.819, 4.564, 6.552], [7.562, 2.876, 18.665], [4.248, 5.209, 7.845], [4.321, 1.99, 12.606], [1.027, 3.885, 10.594], [2.251, 4.959, 10.671], [9.213, 6.026, 13.181], [0.328, 7.123, 9.148], [1.674, 9.405, 13.932], [8.305, 9.256, 12.272], [10.336, 4.425, 11.558], [0.644, 3.569, 9.056], [4.739, 2.2, 7.902], [10.146, 8.079, 6.774], [4.772, 8.794, 7.163], [0.719, 6.148, 17.074], [6.522, 4.073, 8.236], [7.016, 1.912, 6.624], [3.622, 9.763, 9.341], [6.17, 6.789, 8.283], [3.975, 0.994, 11.348], [5.922, 2.996, 7.145], [5.887, 7.631, 6.91], [8.027, 0.993, 10.536], [8.675, 8.676, 7.258], [7.83, 4.565, 16.082], [8.685, 10.321, 7.306], [7.49, 2.3, 14.527], [0.257, 4.085, 6.449], [2.465, 3.141, 7.073], [7.518, 7.867, 12.469], [2.119, 8.528, 7.592], [7.323, 1.287, 9.073], [10.026, 3.853, 7.902], [3.101, 0.407, 7.006], [5.366, 3.873, 5.885], [5.306, 4.949, 11.865], [0.922, 7.451, 7.654], [7.096, 1.304, 13.329], [5.464, 1.151, 13.433], [9.201, 5.213, 8.303], [10.405, 4.933, 13.129], [5.315, 5.302, 10.3], [3.167, 1.871, 7.754], [7.318, 8.254, 6.42], [9.859, 2.366, 22.986], [8.504, 9.37, 24.446], [3.254, 5.866, 24.456], [8.504, 5.865, 24.448], [9.872, 5.865, 22.979], [7.202, 4.113, 24.085], [9.872, 9.367, 22.977], [4.24, 0.151, 18.603], [0.396, 5.2, 18.3], [9.156, 8.598, 17.99], [1.957, 7.615, 24.086], [7.209, 7.616, 24.077], [4.422, 5.015, 15.844], [8.446, 0.63, 22.496], [6.054, 2.368, 24.514], [8.7, 0.753, 20.423], [3.523, 6.399, 17.039], [3.196, 4.108, 22.505], [1.662, 10.119, 16.736], [1.949, 0.618, 24.093], [1.766, 3.048, 19.787], [4.499, 9.594, 20.892], [9.582, 5.783, 20.81], [9.905, 6.44, 16.18], [8.158, 10.299, 17.442], [0.802, 2.366, 24.516], [5.725, 4.114, 22.701], [5.91, 5.806, 19.226], [2.246, 7.586, 20.52], [4.62, 5.866, 22.984], [0.476, 4.113, 22.703], [6.064, 5.871, 24.506], [7.442, 1.89, 17.316], [9.87, 2.328, 20.888], [3.208, 7.618, 22.502], [5.724, 0.62, 22.701], [4.607, 2.367, 22.993], [4.238, 2.402, 20.798], [3.308, 0.665, 20.336], [4.831, 5.612, 20.878], [6.065, 9.364, 24.507], [6.179, 9.651, 16.793], [5.734, 7.618, 22.69], [7.272, 2.101, 20.017], [7.202, 0.619, 24.085], [9.08, 3.436, 18.531], [4.619, 9.368, 22.985], [3.291, 4.2, 20.325], [3.245, 2.369, 24.474], [5.468, 8.997, 19.252], [8.446, 4.107, 22.497], [0.004, 4.099, 19.917], [0.812, 5.87, 24.51], [7.984, 6.21, 18.434], [3.253, 9.369, 24.458], [3.97, 5.105, 18.546], [0.476, 0.62, 22.702], [3.194, 0.63, 22.507], [8.858, 7.517, 20.068], [6.693, 7.561, 20.078], [1.951, 4.113, 24.092], [8.496, 2.368, 24.465], [0.448, 7.751, 19.671], [0.486, 7.617, 22.693], [1.914, 5.663, 20.624], [8.459, 7.618, 22.492], [0.589, 9.343, 18.36], [0.628, 0.337, 15.068], [3.649, 7.754, 19.142], [0.812, 9.363, 24.509], [9.368, 9.352, 20.875], [5.55, 7.158, 17.716], [9.732, 0.484, 18.621], [1.154, 8.994, 12.363], [1.518, 10.444, 11.12], [6.376, 3.977, 18.409], [5.879, 3.404, 16.133], [7.179, 10.105, 19.256], [9.252, 2.836, 15.88], [3.854, 0.058, 16.506], [1.778, 9.914, 19.924], [0.965, 2.108, 15.79], [1.893, 5.382, 16.229], [7.812, 10.313, 13.417], [5.92, 8.013, 16.181], [1.592, 7.501, 17.371], [1.43, 5.591, 13.309], [8.274, 6.127, 16.7], [3.07, 2.333, 13.506], [4.104, 2.122, 16.152], [2.543, 3.515, 15.209], [2.074, 7.739, 11.577], [2.488, 6.084, 12.004], [9.327, 0.318, 15.836]]}, "structure_after_r2SCAN": {"cell_angstrom": [10.5, 10.5, 30.0], "elements": "O Si O O O O Si O O O Si O O O Si O O Si O Si O Si O O O Si O Si Si O Si Si O O O O Si O O O O O Si O O O O O Si Si Si Si O O O O O O O O Si O O Si Si Si O O Si O Si O Hf O O O Hf Hf Hf O O O Hf Hf O O O Hf Hf O O Hf O O O O Hf O O Hf Hf Hf O O O O O O Hf O Hf O O O O O Hf O Hf Hf O Hf O Hf O O O O O O Hf O Hf O O O O O Hf Hf O O O O O Ge O O Gd O Gd Gd O O O O Ge O O Ge O O Gd O Ge O", "tags": "1010111101100101101110101000101111011100001000010010101001000001011011002222222111221221121211111221122211222111212121212121212122112212121112111111111111111111111111", "positions_angstrom": [[10.477, 3.805, 14.265], [9.276, 6.598, 9.202], [1.392, 2.447, 11.306], [2.996, 5.014, 5.484], [4.372, 7.916, 15.611], [7.464, 1.787, 11.769], [8.042, 6.305, 12.153], [9.691, 1.216, 10.539], [1.563, 6.036, 7.216], [8.605, 6.253, 10.623], [0.432, 1.201, 11.592], [9.256, 2.443, 7.769], [2.486, 1.594, 9.209], [9.944, 8.804, 12.118], [8.118, 1.306, 7.658], [7.895, 9.867, 10.804], [5.048, 3.348, 12.07], [5.619, 5.34, 8.756], [0.114, 0.854, 13.095], [2.98, 0.446, 10.24], [6.785, 5.315, 12.401], [3.418, 9.474, 7.739], [7.586, 7.179, 15.486], [8.483, 7.932, 8.683], [4.151, 5.838, 12.534], [4.455, 5.193, 6.187], [5.246, 6.572, 5.825], [1.819, 4.564, 6.552], [7.707, 2.664, 18.598], [4.248, 5.209, 7.845], [4.384, 1.935, 12.561], [1.046, 3.86, 10.595], [2.289, 4.912, 10.65], [9.213, 5.948, 13.196], [0.328, 7.123, 9.148], [1.762, 9.304, 13.832], [8.34, 9.194, 12.217], [10.368, 4.409, 11.559], [0.644, 3.569, 9.056], [4.739, 2.2, 7.902], [10.146, 8.079, 6.774], [4.772, 8.794, 7.163], [0.891, 5.991, 16.958], [6.522, 4.073, 8.236], [7.016, 1.912, 6.624], [3.622, 9.763, 9.341], [6.17, 6.789, 8.283], [4.053, 0.972, 11.279], [5.922, 2.996, 7.145], [5.887, 7.631, 6.91], [8.058, 0.954, 10.515], [8.675, 8.676, 7.258], [7.965, 4.457, 15.995], [8.685, 10.321, 7.306], [7.568, 2.215, 14.495], [0.257, 4.085, 6.449], [2.465, 3.141, 7.073], [7.541, 7.818, 12.438], [2.119, 8.528, 7.592], [7.323, 1.287, 9.073], [10.026, 3.853, 7.902], [3.101, 0.407, 7.006], [5.366, 3.873, 5.885], [5.321, 4.916, 11.857], [0.922, 7.451, 7.654], [7.16, 1.238, 13.3], [5.526, 1.093, 13.383], [9.201, 5.213, 8.303], [10.457, 4.91, 13.14], [5.309, 5.296, 10.293], [3.167, 1.871, 7.754], [7.318, 8.254, 6.42], [10.055, 2.128, 22.805], [8.7, 9.131, 24.266], [3.449, 5.627, 24.275], [8.699, 5.627, 24.267], [10.067, 5.626, 22.798], [7.398, 3.875, 23.904], [10.067, 9.129, 22.796], [4.38, -0.096, 18.453], [0.528, 4.949, 18.1], [9.292, 8.406, 17.848], [2.153, 7.377, 23.905], [7.404, 7.378, 23.896], [4.579, 4.858, 15.711], [8.641, 0.391, 22.315], [6.25, 2.13, 24.333], [8.875, 0.534, 20.278], [3.7, 6.235, 16.926], [3.391, 3.87, 22.324], [1.715, 9.91, 16.643], [2.145, 0.379, 23.912], [1.947, 2.854, 19.569], [4.698, 9.378, 20.727], [9.768, 5.542, 20.654], [10.09, 6.347, 16.062], [8.29, 10.095, 17.327], [0.997, 2.128, 24.335], [5.92, 3.875, 22.52], [6.064, 5.626, 19.085], [2.421, 7.343, 20.351], [4.815, 5.628, 22.803], [0.671, 3.875, 22.522], [6.259, 5.633, 24.325], [7.565, 1.671, 17.258], [10.08, 2.096, 20.714], [3.404, 7.38, 22.321], [5.919, 0.382, 22.52], [4.803, 2.129, 22.812], [4.394, 2.159, 20.621], [3.485, 0.421, 20.195], [5.0, 5.368, 20.718], [6.26, 9.126, 24.326], [6.33, 9.434, 16.698], [5.93, 7.379, 22.509], [7.453, 1.905, 19.963], [7.398, 0.38, 23.904], [9.229, 3.211, 18.404], [4.814, 9.129, 22.804], [3.478, 3.964, 20.157], [3.441, 2.13, 24.293], [5.66, 8.8, 19.095], [8.642, 3.869, 22.316], [0.195, 3.872, 19.76], [1.008, 5.631, 24.329], [8.173, 6.025, 18.33], [3.449, 9.131, 24.277], [4.15, 4.88, 18.382], [0.671, 0.382, 22.521], [3.39, 0.391, 22.326], [9.03, 7.278, 19.962], [6.849, 7.367, 19.917], [2.146, 3.875, 23.911], [8.692, 2.13, 24.284], [0.593, 7.493, 19.541], [0.682, 7.378, 22.512], [2.093, 5.428, 20.441], [8.655, 7.38, 22.311], [0.698, 9.133, 18.294], [0.7, 0.164, 15.024], [3.888, 7.486, 19.004], [1.007, 9.125, 24.328], [9.578, 9.135, 20.691], [5.747, 6.915, 17.513], [9.882, 0.282, 18.476], [1.187, 8.924, 12.274], [1.551, 10.419, 11.08], [6.546, 3.785, 18.346], [6.001, 3.236, 16.073], [7.342, 9.928, 19.142], [9.384, 2.7, 15.887], [3.942, -0.172, 16.367], [1.985, 9.618, 19.8], [1.053, 1.914, 15.741], [2.07, 5.287, 16.079], [7.853, 10.244, 13.362], [6.074, 7.82, 16.007], [1.783, 7.319, 17.334], [1.418, 5.689, 13.257], [8.455, 6.011, 16.589], [3.092, 2.212, 13.415], [4.194, 1.926, 16.063], [2.642, 3.33, 15.194], [2.142, 7.716, 11.443], [2.52, 6.072, 11.964], [9.393, 0.153, 15.709]]}, "run_times": ["melt and quench of 2 cells with the learned potential PET-MAD, 64 runs (166 atoms): 2,104 to 4,694 s each on 4 vCPUs (AMD EPYC, Intel Xeon).", "r²SCAN relaxation in VASP, 128 runs (166 atoms): 551 to 18,823 s each on 16 vCPUs (AMD EPYC, Intel Xeon).", "HSE06 single point in VASP, 4 runs (166 atoms): 1,430 to 2,333 s each on 16 vCPUs (AMD EPYC, Intel Xeon)."]}